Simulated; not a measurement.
{"formula": "Cd2OTe", "space_group": "I-42d", "property": "band gap", "method": {"name": "HSE06, without phonons or spin–orbit coupling, but for the values that name the coupling", "program": "dft"}, "notes": ["HSE06's band edges were sought on its k-mesh, at points where the ground state's bands lie at or near their edges, and where its own levels pointed to a narrower gap. So a place that symmetry doesn't fix is usually taken from those bands, and is only rough.", "The change that spin–orbit coupling makes to the gap is from HSE06 made self-consistent with it.", "Coordinates of k are in the reciprocal axes of the conventional cell."], "structure": {"cell": {"a": 5.796, "c": 11.328}, "sites": [["Cd", "8d", 0.1557, 0.25, 0.125], ["O", "4a", 0, 0, 0], ["Te", "4b", 0, 0, 0.5]], "relaxed_in": "r²SCAN", "starting_structure": "a calculated one from the Alexandria database"}, "values": {"band_gap_eV": 0.44, "gap_type": "indirect", "valence_top_at": "near k = (0.23, 0.23, 0)", "conduction_bottom_at": "Γ", "least_direct_gap_eV": 0.61, "least_direct_gap_at": "Γ", "band_gap_with_spin_orbit_eV": 0.39, "least_direct_gap_with_spin_orbit_eV": 0.52}, "ground_state": {"method": "r²SCAN", "program": "dft", "energy_above_hull_meV_per_atom": 125, "band_gap_eV": 0.07, "band_gap_with_spin_orbit_eV": 0.0, "magnetic_order": "none"}, "notes_on_the_results": {"on_the_method": {"known_error": "In our tests on 27 semiconductors to which it gave under 1 eV, HSE06 missed the measured gap by 0.2 eV on average."}}, "run_times": {"this_property": ["HSE06 single point with band energies, 2 runs (8 atoms, 75 k-points): 29 s (bands at 3 k-points) and 40 s (bands at 4 k-points) on 16 vCPUs (AMD EPYC).", "HSE06+SOC single point with band energies, 2 runs (8 atoms, 75 k-points): 2.6 min (bands at 1 k-point) and 2.8 min (bands at 3 k-points) on 32 vCPUs (AMD EPYC).", "Together these used 3.2 vCPU-hours."]}}